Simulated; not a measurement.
{"formula": "CsSCN", "space_group": "Pnma", "property": "the bulk modulus, at the volume where the RPA's energy is least", "method": {"name": "the RPA on the bulk modulus, starting from the crystal as relaxed in r²SCAN+rVV10", "program": "VASP 6.6.1; our DFT code", "in_general": "Exact exchange plus correlation in the random-phase approximation (RPA), on r²SCAN's orbitals (usually PBEsol's with Na), at five volumes, without vibrations. The ground state's method gives the curve's shape. Against measurements listed by Goldzak et al. (2022) and Levämäki et al. (2014), it missed on average by 2% for seven simple insulators, 4% for ten nonmagnetic transition metals and 7% for five soft metals. r²SCAN missed by 3, 8 and 6%. VASP gives the exchange and correlation energies, or our DFT code for a soft metal, and the other repeats them only in a separate check. Our own scripts choose the cells, combine and extrapolate the runs, and fit the curve.", "caveats": ["The error is judged from the energies' scatter and their changes with the settings, and from the error of the volume, on which a modulus depends steeply. It leaves out the RPA's own error."]}, "notes": ["The error is judged from the energies' scatter and their changes with the settings, and from the error of the volume, on which a modulus depends steeply. It leaves out the RPA's own error. The calculations went as far as 16 k-points, with reduced cutoffs on the finest mesh."], "caution": "Some of these results are doubtful; see the notes after them.", "structure": {"cell": {"a": 7.885, "b": 6.186, "c": 8.346}, "sites": [["Cs", "4c", 0.1768, 0.25, 0.1094], ["C", "4c", 0.1697, 0.25, 0.5605], ["N", "4c", 0.2845, 0.25, 0.4698], ["S", "4c", 0.0153, 0.25, 0.6906]], "relaxed_in": "r²SCAN+rVV10", "starting_structure": "a calculated one from the Materials Project"}, "values": {"bulk_modulus_by_the_RPA_in_GPa": null}, "notes_on_the_results": {"notes": ["VASP calculated the energy by the RPA, with exact exchange, on r²SCAN's orbitals, at 20.83, 23.02, 25.44, 28.12 and 31.07 Å³ per atom. The cell's shape changes as it does under a slight pressure in r²SCAN+rVV10. At each volume, r²SCAN+rVV10 relaxed the atoms.", "Bulk modulus by the RPA: 15 ± 3 GPa, at zero pressure and without vibrations. That is at 25.66 Å³ per atom, where its energy is least.", "This result is too unsure to count as a result, since its error is over 15% of the modulus.", "From the same cells r²SCAN+rVV10 gives 16 GPa, at its own 25.44 Å³ per atom. The two methods' own moduli differ by no more than the error, so this doesn't settle which is the larger.", "At those volumes the RPA's energy lies 65, 16, 0, 9 and 34 meV per atom above the lowest of them, and r²SCAN+rVV10's figures are 63, 14, 0, 11 and 40.", "r²SCAN+rVV10's curve is scaled and tilted to fit the RPA's energies, which scatter about it by 0.2 meV per atom. The symmetry is kept, so nothing here tests whether the crystal is stable."]}, "run_times": {"this_calculation": ["Our DFT code, r²SCAN+rVV10 relaxation in a fixed cell, 8 runs (16 atoms, 96 k-points): from 10 s to 42 s (both of those: 4 steps) on 16 vCPUs, summing to 2.6 min."]}}